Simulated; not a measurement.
{"formula": "FeAs4", "space_group": "C222_1", "property": "dielectric response", "method": {"name": "r²SCAN perturbation theory, at 0 K", "program": "dft"}, "notes": ["In our tests on crystals that have gaps under 1.5 eV and no Pb or Bi, the electronic permittivity was up to 40% off.", "The indices and the reflectance, at normal incidence, hold well below the gap and above the vibrations, and the polarisability is by Clausius and Mossotti's relation. A single permittivity is a mean over directions, and the single index and the reflectance follow from the mean electronic permittivity. The principal indices are listed lowest first, and the birefringence is their spread.", "Tensors have x along a and y in the plane of a and b, and a Born tensor is that of the atom at its site's listed position, with a row for each direction of the field. An element's sites are numbered in the structure's order.", "The listed frequencies are harmonic, at Γ and transverse, with each degenerate set given once. Stability away from Γ wasn't calculated.", "The static permittivity is for a cell that keeps its shape, so it leaves out any part from a piezoelectric strain.", "The remaining notes are on the crystal's structure and ground state.", "r²SCAN puts the magnetic metals Cr, Fe and Co too low in energy beside many of their compounds, so one that has been made can seem unstable, most of all where that element is among its competing phases."], "caution": "Some of these results are doubtful; see the notes after them.", "values": {"static_permittivity": 30.9, "electronic_permittivity": 23.2, "ionic_permittivity": 7.72, "refractive_index": 4.82, "principal_refractive_indices": [4.73, 4.816, 4.898], "birefringence": 0.168, "reflectance_below_the_gap": 0.43, "electronic_polarisability_Å3_per_formula_unit": 18.4, "static_permittivity_tensor": [[27.8, 0, 0], [0, 31.9, 0], [0, 0, 33.0]], "electronic_permittivity_tensor": [[24.0, 0, 0], [0, 22.4, 0], [0, 0, 23.2]], "born_charges_e": [{"site": "Fe", "mean": -6.1, "tensor": [[-4.7, 0, 0.51], [0, -7.19, 0], [-0.17, 0, -6.39]]}, {"site": "As1", "mean": 2.05, "tensor": [[1.36, 0.12, -0.54], [0.52, 3.03, -0.47], [-0.2, -1.0, 1.76]]}, {"site": "As2", "mean": 1.0, "tensor": [[0.99, 0.12, 0.32], [-0.54, 0.56, -0.16], [0.04, -0.77, 1.44]]}], "infrared_active_frequencies_cm-1": [104, 122, 141, 148, 157, 159, 172, 180, 194, 200, 222, 227, 239, 250, 254, 266, 276, 292, 295, 306], "permittivity_that_each_adds": [0.09, 0.18, 0.2, 0.0, 0.05, 0.22, 0.23, 0.17, 0.77, 0.93, 0.05, 0.01, 0.01, 0.99, 0.13, 0.13, 0.68, 0.86, 0.63, 1.41], "other_optical_frequencies_cm-1": [110, 172, 212, 235, 247, 273, 315], "highest_polar_longitudinal_frequency_cm-1": 342}, "structure": {"cell": {"a": 5.389, "b": 10.97, "c": 5.931}, "sites": [["Fe", "4b", 0, 0.1787, 0.25], ["As", "8c", 0.1815, 0.1881, 0.6242], ["As", "8c", 0.2189, 0.4772, 0.7022]], "relaxed_in": "r²SCAN", "starting_structure": "a calculated one from the Alexandria database"}, "ground_state": {"method": "r²SCAN", "program": "dft", "energy_above_hull_meV_per_atom": 30, "magnetic_order": "none"}, "notes_on_the_results": {"notes": ["The k-mesh may be coarse for the vibrations. It wasn't refined further, since a small error in their forces would change the static permittivity by under 4%.", "The least direct gap is only 0.74 eV in r²SCAN, whose gaps are usually too narrow, so the electronic permittivity and the figures that grow with it may be too large. In our tests r²SCAN's ε∞ was 7% above measurement in GaAs, but 29% in Cu₂O, whose band edge has d states.", "Of the 7.72 that the ions add to the mean permittivity, 1.41 comes from the vibration at 306 cm⁻¹ (kinetic energy 52% Fe and 48% As), 0.99 from that at 250 cm⁻¹ (62% Fe and 38% As) and 0.93 from that at 200 cm⁻¹ (80% As and 20% Fe). The lowest vibration that adds 0.1 or more is at 122 cm⁻¹ (99% As), and adds 0.18. The polar vibrations' mean frequency, weighted by what each adds and taken over inverse squares, is 224 cm⁻¹. That leaves out those under 122 cm⁻¹, which together add only 0.09.", "The lowest optical vibration's kinetic energy is 92% As, and the highest one's 55% Fe and 45% As.", "The remaining notes are on the crystal's structure and ground state.", "Another structure of this formula, one built by analogy with a form of FeP₄, in space group C2/c, lies 13 meV per atom below the crystal.", "At its size, the gap in r²SCAN is typically 20 to 40% too narrow, by our tests, and can be under half the real one."], "on_the_method": {"known_error": "In our tests against measurements, in r²SCAN, electronic permittivities over 5, in transition metals' compounds, were typically 16% too high (12 crystals), and static ones from 20 to 40 were 16% off (20, mostly measured at room temperature)."}}, "run_times": {"this_property": ["r²SCAN DFPT Γ-point phonons, permittivity and Born charges with their ground state (10 atoms, 240 k-points, further k-points of its own for the field's response): 72 s on 16 vCPUs (Intel Xeon)."]}}